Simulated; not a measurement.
{"formula": "AgGaGeO4", "space_group": "I-4", "property": "Pockels effect", "method": {"name": "r²SCAN perturbation theory for χ⁽²⁾, the Raman tensors, the Born charges and the vibrations at Γ, in a clamped cell at 0 K and at low optical frequency", "program": "The DFT code, with our own scripts for combining those by Veithen, Gonze and Ghosez's formula", "known_error": "In our tests on ten bulk crystals with gaps over 1.5 eV in r²SCAN, a main entry was typically 16% from the measured one and 0.6 to 1.3 times it, but three or four times off against films of AlN and GaN, and other entries were rougher."}, "notes": ["r is in Voigt's notation, with x, y and z along a, b and c. Symmetry gives the entries that aren't listed, and all change sign in the inverted crystal.", "Each largest value is over all polarisations of the light and directions of the field. The field's sense, which isn't given, is the one that makes r positive, and its parts' signs follow that.", "A field E changes the refractive index n by −n³rE/2.", "The remaining notes are on the crystal's structure and ground state.", "r²SCAN puts Cu's and Ag's filled d levels too high, so such a compound's gap is typically 0.8 to 1.5 eV too narrow, and can close."], "structure": {"cell": {"a": 5.148, "c": 7.786}, "sites": [["Ag", "2a", 0, 0, 0], ["Ga", "2b", 0, 0, 0.5], ["Ge", "2c", 0, 0.5, 0.25], ["O", "8g", 0.1525, 0.2603, 0.3738]], "relaxed_in": "r²SCAN", "starting_structure": "a calculated one from the Alexandria database"}, "values": {"largest_r_pm_per_V": 1.27, "largest_n3r_pm_per_V": 7.91, "largest_n3r_over_the_permittivity_along_the_field_pm_per_V": 0.92, "of_the_largest_r": {"light_polarised": "at θ = 90° from z and φ = 8° from x", "field": "along c", "electrons_part_pm_per_V": -0.47, "ions_part_pm_per_V": 1.74, "clamped_permittivity_along_the_field": 8.61, "vibrations_that_give_most": [{"frequency_cm-1": 68, "part_pm_per_V": 1.3, "kinetic_energy": "65% on Ag and 16% on Ga"}, {"frequency_cm-1": 262, "part_pm_per_V": 0.59, "kinetic_energy": "68% on O and 32% on Ga"}]}, "r_pm_per_V": {"r13": 1.23, "r41": -0.38, "r63": 0.33, "r51": 0.24}, "electrons_parts_pm_per_V": {"r13": -0.33, "r41": -0.58, "r63": -0.57, "r51": -0.34}, "ions_parts_pm_per_V": {"r13": 1.56, "r41": 0.2, "r63": 0.9, "r51": 0.58}, "refractive_indices_for_light_polarised": {"across c": 1.839, "along c": 1.817}}, "ground_state": {"method": "r²SCAN", "program": "dft", "energy_above_hull_meV_per_atom": 67, "magnetic_order": "none"}, "notes_on_the_results": {"notes": ["The electrons' response keeps r²SCAN's own gap, which is about 1.6 eV on its k-mesh, though a mesh can miss the band edges. The cell is clamped, as above its acoustic resonances, so the part that a piezoelectric strain adds is left out.", "The product n³r is largest for about the same light and field as r.", "The ratio of n³r to the clamped permittivity along the field is largest for about the same light and field as r."]}, "run_times": {"this_property": ["r²SCAN DFPT Raman tensors and χ⁽²⁾ with their ground state (7 atoms, 5×5×5 k-mesh, further k-points of its own for the field's response): 58 s on 16 vCPUs (AMD EPYC).", "r²SCAN DFPT Γ-point phonons, permittivity and Born charges with their ground state (7 atoms, 144 k-points, further k-points of its own for the field's response): 17 s on 16 vCPUs (AMD EPYC).", "Together these used 20 vCPU-minutes."]}}